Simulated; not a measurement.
{"formula": "La4FeZn", "space_group": "C2/c", "property": "Bader charges", "method": {"name": "r²SCAN, with Bader's analysis of the density", "program": "our DFT code", "known_error": "In our tests on over 100 crystals, our DFT code's and VASP's mean charges of an element differed by 0.01 e in the median, and by about 0.3 e at most, in perchlorates, where our DFT code's match a calculation with all the electrons."}, "notes": ["Sites are numbered by element in the order of the structure's list, and are given only where an element's atoms differ by 0.05 e or more.", "A Bader charge is not an oxidation state: in a salt it's usually smaller, and in an alloy it also counts how the atoms share the space.", "Our own script averages the atoms' charges, and gives any maximum of the density on a bond between two like atoms of a non-metal or metalloid to those atoms.", "Electrons between the atoms, as in an electride, count as an atom's unless the density has a maximum there.", "The remaining notes are on the crystal's structure and ground state.", "r²SCAN puts the magnetic metals Cr, Fe and Co too low in energy beside many of their compounds, so one that has been made can seem unstable, most of all where that element is among its competing phases.", "r²SCAN can give a metal moments that are too large, or that the real one lacks, and can choose the wrong order."], "values": {"mean_charges_e": {"La": 0.71, "Fe": -1.35, "Zn": -1.48}, "charges_of_unlike_sites_e": {"La1": 0.6, "La2": 0.82}, "mean_basin_volumes_Å3": {"La": 30.4, "Fe": 23.6, "Zn": 33.7}}, "structure": {"cell": {"a": 8.748, "b": 13.032, "c": 6.536, "beta": 105.96}, "sites": [["La", "8f", 0.1064, 0.1705, 0.0387], ["La", "8f", 0.2066, 0.4199, 0.4123], ["Fe", "4e", 0, 0.9996, 0.25], ["Zn", "4e", 0, 0.6266, 0.25]], "relaxed_in": "r²SCAN", "starting_structure": "a calculated one from the Alexandria database"}, "ground_state": {"method": "r²SCAN", "program": "our DFT code", "energy_above_hull_meV_per_atom": 111, "magnetic_order": "ferromagnetic"}, "run_times": {"this_property": ["Our DFT code, r²SCAN single point with Bader charges (12 atoms, 320 k-points, spin-polarised): 1.8 min on 16 vCPUs (AMD EPYC)."]}}